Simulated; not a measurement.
{"formula": "Be4B6O12S", "space_group": "I-43m", "property": "refractive index and optical absorption", "method": {"name": "r²SCAN by independent particles, moved to HSE06's gap, without excitons, local fields, phonons or spin–orbit coupling", "program": "dft", "known_error": "In our tests on 54 crystals with direct gaps over 1.2 eV, it missed the refractive index measured below the gap by 3% on average, while Abbe numbers were about a quarter too high, and absorption near the edge was often only half the measured."}, "notes": ["The onsets share the error of HSE06's gap. In our tests on 19 crystals other than halides to which it gave over 6 eV, HSE06 missed the measured gap, mostly an edge of absorption, by 0.65 eV on average, and was usually too narrow.", "The remaining notes are on the crystal's structure and ground state.", "The gap in r²SCAN is typically 20 to 30% too narrow, by our tests."], "values": {"refractive_index_at_long_wavelengths": 1.73, "electronic_permittivity": 3.0, "refractive_index_at_589_nm": 1.74, "abbe_number": 80, "onset_of_direct_absorption_at_1_per_μm_eV": 9.09, "onset_above_band_gap_eV": 0.0, "onset_of_direct_absorption_at_10_per_μm_eV": 9.19, "direct_absorption_at_589_nm_per_μm": 0, "efficiency_of_an_ideal_solar_cell_0.5_μm_thick_by_direct_absorption_percent": 0.0}, "structure": {"cell": {"a": 7.159}, "sites": [["Be", "8c", 0.1755, 0.1755, 0.1755], ["B", "12d", 0.25, 0.5, 0], ["O", "24g", 0.1367, 0.1367, 0.3973], ["S", "2a", 0, 0, 0]], "relaxed_in": "r²SCAN", "starting_structure": "a guess, made by putting other elements into another crystal's structure, and relaxing or resizing it with learned potentials"}, "ground_state": {"method": "r²SCAN", "program": "dft", "energy_above_hull_meV_per_atom": 0, "magnetic_order": "none"}, "notes_on_the_results": {"notes": ["Every transition is moved up by 0.85 eV, which makes the least direct gap 9.09 eV, as in HSE06. That is also its band gap.", "The transition across r²SCAN's least direct gap, at Γ, is allowed: its Kane energy 2|p|²/m is 10.06 eV, as a mean over polarisations. That is summed over the 3 transitions within about 0.03 eV of the lowest.", "Up to 16 eV, the mean ε₂, smoothed by 0.1 eV, has peaks of 6.6 at 9.7 eV, 5.2 at 10.8 eV, 3.6 at 12.9 eV and 3.5 at 14.3 eV."]}, "run_times": {"this_property": ["HSE06 single point with band energies (23 atoms, 3×3×3 k-mesh, bands at 5 k-points): 23 s on 16 vCPUs (Intel Xeon).", "r²SCAN single point with independent-particle optics (23 atoms, 5×5×5 k-mesh, 110 bands, k·p interpolation between the k-points): 28 s on 4 vCPUs (Intel Xeon).", "r²SCAN single point with independent-particle optics (23 atoms, 5×5×5 k-mesh, 1 k-point for the optics, 43 empty bands): 11 s on 4 vCPUs (Intel Xeon).", "Together these used 8.7 vCPU-minutes."]}}